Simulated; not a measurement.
{"formula": "V4PdPt5", "space_group": "P4/mmm", "property": "magnetic moments under pressure", "method": {"name": "r²SCAN, from cells of slightly less and more volume with the shape and atoms relaxed, at 0 K", "program": "dft", "known_error": "In our tests of r²SCAN on three strongly magnetic metals, the net moment's fall with pressure was within 12% of the measured one in two of them, but three times too small in YFe₂, and in 29 crystals whose d ln m/d ln V was 1 or more, another meta-GGA found no magnetic order in half, and typically differed by a factor of two in the rest."}, "notes": ["The values leave out spin–orbit coupling."], "caution": "The crystal's structure or ground state is in some doubt; see the notes after the results.", "values": {"log_moment_slope_with_log_volume": 5.03, "hydrostatic_bulk_modulus_GPa": 218}, "structure": {"cell": {"a": 2.716, "c": 19.48}, "sites": [["V", "2g", 0, 0, 0.2023], ["V", "2g", 0, 0, 0.4006], ["Pd", "1a", 0, 0, 0], ["Pt", "1d", 0.5, 0.5, 0.5], ["Pt", "2h", 0.5, 0.5, 0.1081], ["Pt", "2h", 0.5, 0.5, 0.3014]], "relaxed_in": "r²SCAN", "starting_structure": "a calculated one from the Alexandria database"}, "ground_state": {"method": "r²SCAN", "program": "dft", "energy_above_hull_meV_per_atom": 37, "magnetic_order": "antiferromagnetic"}, "notes_on_the_results": {"notes": ["With 2% less and more volume (steps of 0.02 in ln V), and the shape and atoms relaxed, in the same magnetic order, the pressure changes by +4.61 and −4.12 GPa, which is a bulk modulus of 218 GPa. Each 1% of volume changes a by 0.34% and c by 0.32%.", "The integral of the spin density's size, which is 0.48 μB per atom, changes by −10.16% when squeezed and by +9.95% when stretched, so d ln m/d ln V is 5.03.", "The remaining notes are on the crystal's structure and ground state.", "Only some starts reach its moments, and DFT often gives such a metal moments that the real one lacks, so this one's may not be real."]}, "run_times": {"this_property": ["r²SCAN relaxation in a fixed cell, 7 runs (20 atoms, 324 k-points, spin-polarised): from 42 s (1 step) to 2.0 min (4 steps) on 16 vCPUs (AMD EPYC), summing to 8.1 min."]}}